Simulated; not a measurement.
{"formula": "ReB2", "space_group": "P6_3/mmc", "property": "the elastic constants, and the bulk, shear and Young's moduli", "method": {"name": "small strains, starting from the crystal as relaxed in optB88-vdW", "program": "VASP 6.6.1", "run_in": "optB88-vdW", "as_run": ["VASP strained the relaxed crystal, in optB88-vdW."], "in_general": "The cell is strained slightly along each independent direction, its atoms are relaxed, and the elastic constants are read from the stresses, in the ground state's own method and magnetic order. The moduli are Hill's means for a dense polycrystal at 0 K. They say how a perfect crystal gives at first, and nothing of when it yields or breaks. Our DFT code, VASP or ABINIT gives the forces and stresses, and our own scripts fit the constants to them. Outside our DFT code they also relax the atoms, and they correct VASP's stress for its cutoff."}, "notes": ["VASP strained the relaxed crystal, in optB88-vdW."], "structure": {"cell": {"a": 2.917, "c": 7.514}, "sites": [["Re", "2c", "1/3", "2/3", 0.25], ["B", "4f", "1/3", "2/3", 0.5475]], "relaxed_in": "optB88-vdW", "starting_structure": "a measured one from the Crystallography Open Database"}, "values": {"bulk_modulus_in_GPa": 332, "shear_modulus_in_GPa": 265, "Young's_modulus_in_GPa": 628}, "notes_on_the_results": {"notes": ["Elastic constants in GPa (atoms relaxed under strains of about 2%, x along a and y in the plane of a and b): C₁₁ = 628, C₁₂ = 151, C₁₃ = 123, C₃₃ = 990, C₄₄ = 247.", "A polycrystal, by Hill's mean: bulk modulus 332 GPa, shear modulus 265 GPa, Young's modulus 628 GPa, Poisson's ratio 0.19."]}, "run_times": {"this_calculation": ["The learned potential PET-OMat, finite-difference Hessian to precondition DFT's relaxation, 4 runs (6 atoms): 8 to 9 s each on 4 vCPUs (AMD EPYC), summing to 35 s.", "VASP, optB88-vdW relaxation in a fixed cell for the elastic constants, 4 runs (6 atoms, 4,761 k-points): from 1.8 min (2 steps) to 8.6 min (3 steps) on 16 vCPUs (AMD EPYC), summing to 21 min.", "Together these used 5.5 vCPU-hours."]}}